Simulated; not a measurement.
{"series": "the step X–Y + H₂ → X–H + H–Y (X and Y are the bond's own atoms), at the bonds of one interface in a stack of amorphous Al₂O₃ on SnO(001), at interface 1, SnO(001) under amorphous Al₂O₃", "what_changes": "the bond", "about": "These values are gathered from the members' own records, and the series may have further members that aren't given here. A pair of members is compared in the methods that have both. The methods disagree on it if two put it in opposite orders, each by more than any stated margin, and it's otherwise too close to tell if one is within that margin. Signs are counted likewise. A percentage is null where the mean size is within the margin. Agreement between methods doesn't show that they're right.", "quantities": [{"quantity": "the barrier from the start, in eV", "methods_and_checks": ["Plane-wave PAW DFT, with waves that fade out about a cutoff of 510 eV and end at 561, the one k-point (¼, ¼, ¼) and 0.01 eV of Gaussian smearing. A learned potential proposed each route, and r²SCAN and HSE06 each relaxed its ends and its elastic band, unless a member's note says otherwise. The other hybrids are single points on HSE06's path, and the other functionals on r²SCAN's. Each member has its own lowest route, so the partner atoms can differ, as well as what the series changes. A route has a start and an end. Each is this route's own local minimum, with the reactants or the products side by side, and their lowest form can lie well under it. In this stack r²SCAN has rVV10 and HSE06 has D3(BJ), and the others have no dispersion. Against 10 measured activation energies of H₂'s reaction with dangling bonds and of the H's loss, with zero-point terms, HSE06 was 0.35 eV off on average (16% of their size). That missed our marks, but beat predicting no change between like cases. The others' mean misses were: HISS 0.36 eV (17%), r²SCAN 0.39 eV (18%). At the Si and Ge of a channel, its barriers counted from H₂ in the gas were on average 0.33 eV too low (21%), and its energies to free an H atom 0.48 eV too high (18%). Some of the measured barriers count from H₂ dissolved in the oxide, which could move that first error by 0.1 eV (6%) either way. Those are all in Si, SiGe, SiC or SiO₂, and no other material's, passivant's or step's energy was checked."], "members": [{"member": "one of the stack's own Al–O bonds, at Al124–O217, 0.4 Å into the amorphous Al₂O₃ from interface 1, SnO(001) under amorphous Al₂O₃", "note": "In HSE06 and r²SCAN the program warned that an end may lie above its minimum, which would make the barrier from it too low. In HSE06 and r²SCAN an atom over 5 Å away moves by over 0.4 Å between the ends, so the energies may include a change in the stack itself. In r²SCAN another route's end, with the products placed otherwise, lies 0.09 eV under this one's, so the barrier from there is that much higher.", "HSE06": 0.35, "HISS": 0.38, "r²SCAN": 0.31, "RPBE": 0.16}, {"member": "one of the stack's own Al–O bonds, at Al134–O174, 1.5 Å into the amorphous Al₂O₃ from interface 1, SnO(001) under amorphous Al₂O₃", "HSE06": 0.39, "HISS": 0.47, "r²SCAN": 0.42, "RPBE": 0.41}], "agreement": {"margin": 0.05, "all methods": {"on_each_member's_sign": {"agree": 2, "disagree": 0}, "on_each_pair's_order": {"agree": 0, "disagree": 0, "too_close_to_tell": 1}}, "HISS against HSE06": {"on_each_member's_sign": {"agree": 2, "disagree": 0}, "on_each_pair's_order": {"agree": 0, "disagree": 0, "too_close_to_tell": 1}, "mean_difference": 0.055, "mean_absolute_difference_as_percent_of_the_mean_size": 14.9, "mean_absolute_difference_in_changes_between_members_as_percent_of_their_mean_size": null}, "r²SCAN against HSE06": {"on_each_member's_sign": {"agree": 2, "disagree": 0}, "on_each_pair's_order": {"agree": 0, "disagree": 0, "too_close_to_tell": 1}, "mean_difference": -0.005, "mean_absolute_difference_as_percent_of_the_mean_size": 9.5, "mean_absolute_difference_in_changes_between_members_as_percent_of_their_mean_size": null}, "RPBE against HSE06": {"on_each_member's_sign": {"agree": 2, "disagree": 0}, "on_each_pair's_order": {"agree": 0, "disagree": 0, "too_close_to_tell": 1}, "mean_difference": -0.085, "mean_absolute_difference_as_percent_of_the_mean_size": 28.4, "mean_absolute_difference_in_changes_between_members_as_percent_of_their_mean_size": null}}}, {"quantity": "the reverse barrier, in eV", "methods_and_checks": ["Plane-wave PAW DFT, with waves that fade out about a cutoff of 510 eV and end at 561, the one k-point (¼, ¼, ¼) and 0.01 eV of Gaussian smearing. A learned potential proposed each route, and r²SCAN and HSE06 each relaxed its ends and its elastic band, unless a member's note says otherwise. The other hybrids are single points on HSE06's path, and the other functionals on r²SCAN's. Each member has its own lowest route, so the partner atoms can differ, as well as what the series changes. A route has a start and an end. Each is this route's own local minimum, with the reactants or the products side by side, and their lowest form can lie well under it. In this stack r²SCAN has rVV10 and HSE06 has D3(BJ), and the others have no dispersion. Against 10 measured activation energies of H₂'s reaction with dangling bonds and of the H's loss, with zero-point terms, HSE06 was 0.35 eV off on average (16% of their size). That missed our marks, but beat predicting no change between like cases. The others' mean misses were: HISS 0.36 eV (17%), r²SCAN 0.39 eV (18%). At the Si and Ge of a channel, its barriers counted from H₂ in the gas were on average 0.33 eV too low (21%), and its energies to free an H atom 0.48 eV too high (18%). Some of the measured barriers count from H₂ dissolved in the oxide, which could move that first error by 0.1 eV (6%) either way. Those are all in Si, SiGe, SiC or SiO₂, and no other material's, passivant's or step's energy was checked."], "members": [{"member": "one of the stack's own Al–O bonds, at Al124–O217, 0.4 Å into the amorphous Al₂O₃ from interface 1, SnO(001) under amorphous Al₂O₃", "note": "In HSE06 and r²SCAN the program warned that an end may lie above its minimum, which would make the barrier from it too low. In HSE06 and r²SCAN an atom over 5 Å away moves by over 0.4 Å between the ends, so the energies may include a change in the stack itself. In r²SCAN another route's end, with the products placed otherwise, lies 0.09 eV under this one's, so the barrier from there is that much higher.", "HSE06": 0.39, "HISS": 0.37, "r²SCAN": 0.29, "RPBE": 0.0}, {"member": "one of the stack's own Al–O bonds, at Al134–O174, 1.5 Å into the amorphous Al₂O₃ from interface 1, SnO(001) under amorphous Al₂O₃", "HSE06": 0.63, "HISS": 0.69, "r²SCAN": 0.54, "RPBE": 0.52}], "agreement": {"margin": 0.05, "all methods": {"on_each_member's_sign": {"agree": 1, "disagree": 0, "too_close_to_tell": 1}, "on_each_pair's_order": {"agree": 1, "disagree": 0}}, "HISS against HSE06": {"on_each_member's_sign": {"agree": 2, "disagree": 0}, "on_each_pair's_order": {"agree": 1, "disagree": 0}, "mean_difference": 0.02, "mean_absolute_difference_as_percent_of_the_mean_size": 7.8, "mean_absolute_difference_in_changes_between_members_as_percent_of_their_mean_size": 33.3}, "r²SCAN against HSE06": {"on_each_member's_sign": {"agree": 2, "disagree": 0}, "on_each_pair's_order": {"agree": 1, "disagree": 0}, "mean_difference": -0.095, "mean_absolute_difference_as_percent_of_the_mean_size": 18.6, "mean_absolute_difference_in_changes_between_members_as_percent_of_their_mean_size": 4.2}, "RPBE against HSE06": {"on_each_member's_sign": {"agree": 1, "disagree": 0, "too_close_to_tell": 1}, "on_each_pair's_order": {"agree": 1, "disagree": 0}, "mean_difference": -0.25, "mean_absolute_difference_as_percent_of_the_mean_size": 49.0, "mean_absolute_difference_in_changes_between_members_as_percent_of_their_mean_size": 116.7}}}, {"quantity": "the reaction energy, in eV", "methods_and_checks": ["Plane-wave PAW DFT, with waves that fade out about a cutoff of 510 eV and end at 561, the one k-point (¼, ¼, ¼) and 0.01 eV of Gaussian smearing. A learned potential proposed each route, and r²SCAN and HSE06 each relaxed its ends and its elastic band, unless a member's note says otherwise. The other hybrids are single points on HSE06's path, and the other functionals on r²SCAN's. Each member has its own lowest route, so the partner atoms can differ, as well as what the series changes. A route has a start and an end. Each is this route's own local minimum, with the reactants or the products side by side, and their lowest form can lie well under it. In this stack r²SCAN has rVV10 and HSE06 has D3(BJ), and the others have no dispersion. Against 10 measured activation energies of H₂'s reaction with dangling bonds and of the H's loss, with zero-point terms, HSE06 was 0.35 eV off on average (16% of their size). That missed our marks, but beat predicting no change between like cases. The others' mean misses were: HISS 0.36 eV (17%), r²SCAN 0.39 eV (18%). At the Si and Ge of a channel, its barriers counted from H₂ in the gas were on average 0.33 eV too low (21%), and its energies to free an H atom 0.48 eV too high (18%). Some of the measured barriers count from H₂ dissolved in the oxide, which could move that first error by 0.1 eV (6%) either way. Those are all in Si, SiGe, SiC or SiO₂, and no other material's, passivant's or step's energy was checked."], "members": [{"member": "one of the stack's own Al–O bonds, at Al124–O217, 0.4 Å into the amorphous Al₂O₃ from interface 1, SnO(001) under amorphous Al₂O₃", "note": "In HSE06 and r²SCAN the program warned that an end may lie above its minimum, which would make the barrier from it too low. In HSE06 and r²SCAN an atom over 5 Å away moves by over 0.4 Å between the ends, so the energies may include a change in the stack itself. In r²SCAN another route's end, with the products placed otherwise, lies 0.09 eV under this one's, so the barrier from there is that much higher.", "HSE06": -0.03, "HISS": 0.01, "r²SCAN": 0.02, "RPBE": 0.16}, {"member": "one of the stack's own Al–O bonds, at Al134–O174, 1.5 Å into the amorphous Al₂O₃ from interface 1, SnO(001) under amorphous Al₂O₃", "HSE06": -0.24, "HISS": -0.22, "r²SCAN": -0.11, "RPBE": -0.11}], "agreement": {"margin": 0.05, "all methods": {"on_each_member's_sign": {"agree": 1, "disagree": 0, "too_close_to_tell": 1}, "on_each_pair's_order": {"agree": 1, "disagree": 0}}, "HISS against HSE06": {"on_each_member's_sign": {"agree": 1, "disagree": 0, "too_close_to_tell": 1}, "on_each_pair's_order": {"agree": 1, "disagree": 0}, "mean_difference": 0.03, "mean_absolute_difference_as_percent_of_the_mean_size": 22.2, "mean_absolute_difference_in_changes_between_members_as_percent_of_their_mean_size": 9.5}, "r²SCAN against HSE06": {"on_each_member's_sign": {"agree": 1, "disagree": 0, "too_close_to_tell": 1}, "on_each_pair's_order": {"agree": 1, "disagree": 0}, "mean_difference": 0.09, "mean_absolute_difference_as_percent_of_the_mean_size": 66.7, "mean_absolute_difference_in_changes_between_members_as_percent_of_their_mean_size": 38.1}, "RPBE against HSE06": {"on_each_member's_sign": {"agree": 1, "disagree": 0, "too_close_to_tell": 1}, "on_each_pair's_order": {"agree": 1, "disagree": 0}, "mean_difference": 0.16, "mean_absolute_difference_as_percent_of_the_mean_size": 118.5, "mean_absolute_difference_in_changes_between_members_as_percent_of_their_mean_size": 28.6}}}, {"quantity": "the top's height over the separated reactants, with the site neutral, any molecule in the gas and any carrier at the band edge of SnO, in eV", "methods_and_checks": ["Plane-wave PAW DFT, with waves that fade out about a cutoff of 510 eV and end at 561, the one k-point (¼, ¼, ¼) and 0.01 eV of Gaussian smearing. A learned potential proposed each route, and r²SCAN and HSE06 each relaxed its ends and its elastic band, unless a member's note says otherwise. The other hybrids are single points on HSE06's path, and the other functionals on r²SCAN's. Each member has its own lowest route, so the partner atoms can differ, as well as what the series changes. A route has a start and an end. Each is this route's own local minimum, with the reactants or the products side by side, and their lowest form can lie well under it. In this stack r²SCAN has rVV10 and HSE06 has D3(BJ), and the others have no dispersion. Against 10 measured activation energies of H₂'s reaction with dangling bonds and of the H's loss, with zero-point terms, HSE06 was 0.35 eV off on average (16% of their size). That missed our marks, but beat predicting no change between like cases. The others' mean misses were: HISS 0.36 eV (17%), r²SCAN 0.39 eV (18%). At the Si and Ge of a channel, its barriers counted from H₂ in the gas were on average 0.33 eV too low (21%), and its energies to free an H atom 0.48 eV too high (18%). Some of the measured barriers count from H₂ dissolved in the oxide, which could move that first error by 0.1 eV (6%) either way. Those are all in Si, SiGe, SiC or SiO₂, and no other material's, passivant's or step's energy was checked."], "members": [{"member": "one of the stack's own Al–O bonds, at Al124–O217, 0.4 Å into the amorphous Al₂O₃ from interface 1, SnO(001) under amorphous Al₂O₃", "note": "In HSE06 and r²SCAN the program warned that an end may lie above its minimum, which would make the barrier from it too low. In HSE06 and r²SCAN an atom over 5 Å away moves by over 0.4 Å between the ends, so the energies may include a change in the stack itself. In r²SCAN another route's end, with the products placed otherwise, lies 0.09 eV under this one's, so the barrier from there is that much higher.", "HSE06": 1.15, "HISS": 1.4, "r²SCAN": 1.21, "RPBE": 1.82}, {"member": "one of the stack's own Al–O bonds, at Al134–O174, 1.5 Å into the amorphous Al₂O₃ from interface 1, SnO(001) under amorphous Al₂O₃", "HSE06": 0.62, "HISS": 0.86, "r²SCAN": 0.66, "RPBE": 1.13}], "agreement": {"margin": 0.05, "all methods": {"on_each_member's_sign": {"agree": 2, "disagree": 0}, "on_each_pair's_order": {"agree": 1, "disagree": 0}}, "HISS against HSE06": {"on_each_member's_sign": {"agree": 2, "disagree": 0}, "on_each_pair's_order": {"agree": 1, "disagree": 0}, "mean_difference": 0.245, "mean_absolute_difference_as_percent_of_the_mean_size": 27.7, "mean_absolute_difference_in_changes_between_members_as_percent_of_their_mean_size": 1.9}, "r²SCAN against HSE06": {"on_each_member's_sign": {"agree": 2, "disagree": 0}, "on_each_pair's_order": {"agree": 1, "disagree": 0}, "mean_difference": 0.05, "mean_absolute_difference_as_percent_of_the_mean_size": 5.6, "mean_absolute_difference_in_changes_between_members_as_percent_of_their_mean_size": 3.8}, "RPBE against HSE06": {"on_each_member's_sign": {"agree": 2, "disagree": 0}, "on_each_pair's_order": {"agree": 1, "disagree": 0}, "mean_difference": 0.59, "mean_absolute_difference_as_percent_of_the_mean_size": 66.7, "mean_absolute_difference_in_changes_between_members_as_percent_of_their_mean_size": 30.2}}}]}